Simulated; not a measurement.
{"formula": "In2TeO6", "space_group": "P321", "property": "point defect", "of": {"defect": "Mg on In's site", "site": ["In", "3f", 0.7065, 0, 0.5]}, "method": {"name": "HSE06 supercell at one k-point, with the atoms held where r²SCAN left them after a search in PBEsol, and corrected for its size", "program": "VASP 6.6.1, with our DFT code for the band gap and the permittivities, and pydefect 0.10.1 for the correction", "known_error": "Only two deep acceptors' levels were checked, which were 0.06 and 0.13 eV deeper than measured; it binds localised holes less deeply than our study in r²SCAN, by up to 2 eV in the widest gaps."}, "notes": ["Charges from +1 to −1 were calculated, in a supercell of 81 atoms whose images lie 10.2 Å apart. There, at one mean-value k-point, away from Γ, VASP relaxed eleven defect structures with PBEsol, and then, with r²SCAN, the best at each charge that the defect held. A relaxation stops, often at its first step in the second functional, once it is predicted to gain under 4 meV more in the first or 8 meV in the second, and that gain is counted. One that runs out of steps may have up to 50 meV left. The size correction (after Kumagai and Oba) uses a static permittivity of 11.3 to 11.7 by axis. Of two sites it is on the one that is lowest at a charge of −1, by 0.21 eV in PBEsol. Its other charges were started only there, and on another site its levels may differ.", "VASP then ran HSE06 on three of the defect's structures and on the perfect cell, with the atoms held. Those are the states that were stable in r²SCAN or might become so, and the hybrid hasn't tested any other charge. The valence-band top is the perfect cell's highest level, moved by r²SCAN's step from its k-point to the true top, and the gap of 3.1 eV is HSE06's by our DFT code. These values leave out spin–orbit coupling, which hardly changes the ground state's gap.", "Only the nearest neighbours are listed, so longer bonds may be left out.", "The remaining notes are on the crystal's structure and ground state.", "The gap of an oxide of Zn, Cd, In or tetravalent Sn in r²SCAN is often half the real one."], "caution": "Some of these results are doubtful; see the notes after them.", "structure": {"cell": {"a": 8.923, "c": 4.845}, "sites": [["In", "3e", 0.3698, 0, 0], ["In", "3f", 0.7065, 0, 0.5], ["Te", "1a", 0, 0, 0], ["Te", "2d", "1/3", "2/3", 0.4913], ["O", "6g", 0.0864, 0.2059, 0.2194], ["O", "6g", 0.1285, 0.5887, 0.2677], ["O", "6g", 0.2206, 0.46, 0.7148]], "relaxed_in": "r²SCAN", "starting_structure": "a calculated one from the Materials Project"}, "values": {"host_band_gap_eV": 3.09, "stable_charges": [0, -1], "further_charges_may_be_stable": true, "transition_levels": [{"charges": "0/-1", "above_valence_band_eV": 0.93, "below_conduction_band_eV": 2.16}]}, "ground_state": {"method": "r²SCAN", "program": "our DFT code", "energy_above_hull_meV_per_atom": 0, "magnetic_order": "none"}, "notes_on_the_results": {"notes": ["As the Fermi level rises through the gap, the defect's charge goes from 0 to −1. (0/−1) lies 0.93 eV above the valence-band top and 2.16 eV below the conduction-band bottom. No positive state was found to be stable in the gap (but no starting structure put a second hole into the first one's distortion).", "Counting from the valence-band top, the study from r²SCAN's energies, in the same gap, has (0/−1) at 1.29 eV. That study's energy at a charge of 0 isn't plain r²SCAN's, whose self-interaction tends to spread a carrier. The trapped hole's energy is taken from its orbital, as calculated in the same structure without that carrier.", "At a charge of −1, it has 6 O at 2.06 to 2.15 Å, where In had 6 O at 2.11 to 2.21 Å. At a charge of 0, with one unpaired electron and 72% of the atoms' spin on one O, it has 6 O at 2.01 to 2.25 Å, where In had 6 O at 2.11 to 2.21 Å.", "At a charge of 0, HSE06 leaves a force of 0.7 eV/Å, net of any in the perfect cell, on an atom, so that state might gain up to some tenths of an eV by relaxing. With self-interaction taken out, the study in r²SCAN traps a hole 1.29 eV from the valence-band top, at a charge of 0. Methods can differ by half an eV or more on such a carrier, even on one structure.", "HSE06 often makes so wide a gap too narrow, by a few tenths of an eV or, in the widest, by over 2 eV, so levels may lie further from one edge or both than is given, and one just inside the true gap may be missed.", "The remaining notes are on the crystal's structure and ground state.", "An estimate puts this formula's other structure higher. It rests on a stored DFT result in our DFT code's r²SCAN+rVV10, shifted by a fit to the scale of our DFT code's r²SCAN. Only the shift depends on a structure that a learned potential relaxed."]}, "run_times": {"this_property": ["Our DFT code, r²SCAN single point (27 atoms, 36 k-points): 20 s on 4 vCPUs (Intel Xeon 6975P-C).", "Our DFT code, HSE06 single point with band energies (27 atoms, 36 k-points, bands at 1 k-point): 66 s on 16 vCPUs (AMD EPYC).", "Our DFT code, r²SCAN single point with band energies (27 atoms, 72 k-points, bands at 4 k-points): 27 s on 4 vCPUs (Intel Xeon 6975P-C).", "Our DFT code, r²SCAN DFPT Γ-point phonons, permittivity and Born charges with their ground state (27 atoms, 45 k-points, further k-points of its own for the field's response): 2.2 min on 16 vCPUs (AMD EPYC).", "pydefect, finite-size charge corrections, 20 runs: 2 to 5 s each on 4 vCPUs (AMD EPYC), summing to 54 s.", "Its runs, timed or not, include those on the perfect crystal, and the semilocal search for the defect's structures."]}}